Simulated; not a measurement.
{"material": "amorphous Al₆₈Hf₃₂ oxide", "nominal_atomic_percent": {"Al": 25.56, "Hf": 12.03, "O": 62.41}, "how_its_cells_were_made": "The learned potential PET-MAD-S 1.6 cooled 6 melts of about 100 atoms (starting temperature 3800 to 4400 K) at 83 to 98 K/ps, with its pressure corrected to DFT's, to 45% of their starting temperature, and then to 300 K in a few ps. VASP, in r²SCAN+rVV10 without spin, then relaxed each glass's atoms and volume at 0 K. Springs kept the hot anions from pairing. So fast a quench leaves more disorder than a real glass has, and the composition may really crystallise or unmix.", "cell": "Number 3 of 6. One cell's values scatter about the glass's.", "atoms_in_the_cell": {"Al": 26, "Hf": 12, "O": 63}, "structure": {"method": "A learned potential's quench, last relaxed in r²SCAN+rVV10 by our DFT code.", "cubic_cell_side_angstrom": 10.466, "positions_angstrom": {"Al": [[6.56, 5.22, 2.16], [8.98, 5.83, 0.17], [4.97, 0.88, 10.17], [1.5, 10.34, 5.0], [0.98, 7.66, 7.94], [2.87, 7.34, 5.37], [5.5, 7.79, 7.38], [4.89, 0.56, 4.9], [7.66, 1.86, 9.6], [0.48, 2.82, 4.47], [8.48, 6.66, 3.46], [8.36, 8.1, 8.99], [5.95, 8.42, 3.66], [3.26, 7.66, 9.36], [3.2, 4.44, 4.29], [1.76, 0.77, 0.07], [9.78, 10.37, 7.34], [0.42, 5.66, 5.58], [2.87, 1.71, 2.8], [3.74, 9.39, 1.56], [0.33, 8.18, 3.79], [6.84, 9.81, 0.93], [1.82, 2.71, 8.09], [9.84, 1.89, 1.72], [6.03, 1.9, 2.25], [4.66, 3.03, 6.97]], "Hf": [[3.08, 0.05, 7.51], [7.99, 3.18, 4.2], [6.09, 5.56, 5.3], [8.32, 10.1, 3.99], [0.21, 3.44, 9.98], [6.74, 0.08, 7.17], [6.24, 5.27, 9.0], [9.87, 9.09, 1.12], [4.05, 6.62, 2.38], [8.88, 3.93, 7.31], [3.89, 3.92, 0.15], [1.27, 6.56, 0.75]], "O": [[1.4, 4.24, 5.01], [9.52, 2.79, 5.58], [0.99, 0.11, 6.73], [6.12, 9.77, 5.01], [2.43, 8.71, 8.15], [4.64, 1.28, 3.3], [7.63, 5.15, 3.95], [9.92, 7.34, 10.44], [9.44, 5.58, 6.54], [4.75, 6.99, 8.84], [8.22, 5.87, 1.75], [6.11, 1.12, 8.87], [2.97, 5.46, 1.1], [7.66, 6.58, 9.6], [1.57, 1.47, 4.09], [3.34, 0.64, 9.52], [4.71, 3.87, 8.62], [0.16, 4.97, 0.91], [1.73, 6.68, 9.26], [7.09, 3.81, 5.97], [1.52, 6.74, 6.49], [4.84, 9.54, 7.49], [2.83, 6.2, 4.01], [9.26, 0.3, 2.12], [0.32, 3.46, 7.77], [8.13, 9.21, 10.41], [0.79, 9.79, 0.05], [8.54, 0.87, 8.29], [9.38, 4.78, 9.25], [10.18, 6.54, 4.22], [1.02, 2.1, 1.12], [7.09, 8.63, 7.85], [3.3, 0.05, 5.46], [5.12, 9.75, 0.51], [6.85, 9.51, 2.61], [3.12, 2.17, 7.16], [0.95, 7.98, 2.13], [9.05, 8.31, 2.97], [6.42, 6.13, 7.19], [2.25, 3.71, 9.52], [6.83, 1.13, 0.77], [6.79, 3.45, 2.4], [4.62, 2.23, 0.86], [4.2, 8.6, 3.08], [10.35, 9.86, 4.33], [1.86, 8.58, 4.69], [1.0, 1.52, 9.08], [3.01, 3.42, 2.88], [9.89, 8.6, 8.01], [4.33, 4.26, 5.71], [8.5, 10.34, 6.04], [9.05, 2.38, 0.2], [2.72, 0.32, 1.67], [4.57, 7.28, 5.85], [5.5, 1.58, 6.26], [7.28, 1.39, 3.69], [9.76, 2.95, 3.12], [5.59, 5.02, 0.51], [7.09, 7.37, 4.54], [3.2, 7.95, 0.66], [5.96, 7.05, 2.22], [5.02, 5.16, 3.44], [7.34, 3.51, 8.77]]}}, "density": {"method": "The volume that VASP's r²SCAN+rVV10 gave after the learned potential's quench.", "known_error": "It was 4% from the measured density (root mean square) in 45 oxide glasses and dense films.", "g_per_cm3": 5.58}, "thermal_conductivity": {"method": "Calculated by the harmonic theory of Allen and Feldman, in r²SCAN+rVV10 without spin, by our plane-wave PAW DFT code. That relaxed the cell's atoms again at its volume, to 0.003 eV/Å, and found its force constants by perturbation theory, at 500 eV and Γ. They were interpolated to 4×4×4 wavevectors, with the long-ranged forces of the Born charges. A mode's diffusivity sums its couplings to the others by the heat flux, and we gave that sum's delta function a Gaussian's standard deviation of 1.4 meV, which is four spacings of the lower half of the modes. The modes have Bose–Einstein statistics, and the structure is frozen at every temperature. Anharmonicity, the long free paths of sound waves, any electrons' heat and a film's interfaces are left out.", "known_error": "It usually reads low, and it failed its check on films. For about 55 bulk oxide glasses at room temperature, it gave a median 0.8 of the measured value, and 0.65 to 1.1 for eight in ten. About a quarter of those were measured as diffusivities, which we multiplied by our own heat capacities. For 19 oxide and nitride films the median was 0.8 too, but that range was 0.5 to 1.6, and it predicted the changes between one laboratory's films no better than assuming none. In–Zn and In–Ga–Zn oxides read 0.45 to 0.75, and no oxide of Hf or Zr could be checked. Other temperatures are nearly unchecked, and the cold values can be much lower still, as Si₃N₄'s was at 100 K.", "at_300_k_w_per_m_k": 0.992, "along_x_y_and_z_at_300_k_w_per_m_k": [1.07, 0.977, 0.932], "by_temperature_w_per_m_k": {"100 K": 0.379, "150 K": 0.593, "200 K": 0.765, "250 K": 0.895, "300 K": 0.992, "400 K": 1.12, "500 K": 1.19, "600 K": 1.23}}, "dielectric_response": {"method": "Perturbation theory in r²SCAN+rVV10 by our DFT code, on a shifted 2×2×2 mesh, with the ions' part from the harmonic modes at Γ. One soft mode can dominate that part in a cell.", "known_error": "These weren't themselves checked against measurements. In 356 oxide cells both constants were a median 2% above those of a method in VASP, whose static constant erred by about 25% against measured oxides. That one was 1.6 to 1.8 times too high for five of nine films with much La or Zr, and only 0.4 to 0.6 of the four highest measured constants, those of Nb₂O₅, SrTa₂O₆, LaLuO₃ and a bismuth borate.", "electronic_dielectric_constant": 3.36, "static_dielectric_constant": 11.1, "mean_born_charges_e": {"Al": 2.89, "Hf": 4.58, "O": -2.06}}, "run_times": ["r²SCAN+rVV10 relaxation, perturbation theory with a field and Allen–Feldman sums in our DFT code (101 atoms): 486 s on 16 vCPUs (AMD EPYC)."]}